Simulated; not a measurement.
{"material": "amorphous Ta₃₈Nb₃₀Zr₂₂Y₁₀ oxide", "nominal_atomic_percent": {"Nb": 9.12, "O": 69.6, "Ta": 11.55, "Y": 3.04, "Zr": 6.69}, "how_its_cells_were_made": "The learned potential PET-MAD-S 1.6 cooled 6 melts of about 102 atoms (starting temperature 4100 to 4500 K) at 91 to 99 K/ps, with its pressure corrected to DFT's, to 45% of their starting temperature, and then to 300 K in a few ps. VASP, in r²SCAN+rVV10 without spin, then relaxed each glass's atoms and volume at 0 K. Springs kept the hot anions from pairing. So fast a quench leaves more disorder than a real glass has, and the composition may really crystallise or unmix.", "cell": "Number 2 of 6. One cell's values scatter about the glass's.", "atoms_in_the_cell": {"Nb": 9, "O": 71, "Ta": 12, "Y": 3, "Zr": 7}, "structure": {"method": "A learned potential's quench, last relaxed in r²SCAN+rVV10 by our DFT code.", "cubic_cell_side_angstrom": 11.058, "positions_angstrom": {"Nb": [[7.79, 6.05, 8.1], [8.11, 9.86, 4.23], [9.81, 5.99, 2.56], [4.65, 2.3, 4.71], [6.04, 10.62, 7.15], [2.44, 10.35, 8.08], [5.14, 4.25, 1.74], [5.11, 7.74, 2.92], [6.49, 1.68, 10.94]], "O": [[0.35, 7.04, 3.19], [6.59, 4.28, 2.93], [8.38, 5.25, 9.82], [10.41, 1.27, 3.51], [6.84, 9.61, 5.84], [3.32, 7.24, 2.94], [0.37, 4.78, 2.11], [2.78, 7.99, 5.67], [10.74, 1.89, 9.47], [4.23, 3.35, 3.27], [9.06, 4.92, 1.19], [8.22, 0.47, 10.29], [0.27, 3.14, 4.96], [9.05, 10.18, 2.33], [3.87, 6.93, 10.43], [5.18, 2.52, 1.01], [6.63, 0.12, 1.2], [4.01, 10.22, 6.88], [4.74, 6.88, 7.8], [3.29, 0.52, 3.37], [2.2, 5.02, 3.93], [2.17, 6.61, 8.53], [1.32, 3.82, 7.48], [9.45, 5.4, 7.59], [4.37, 9.44, 3.86], [5.62, 4.82, 10.96], [3.4, 4.15, 9.3], [8.46, 7.82, 8.57], [1.42, 10.12, 6.53], [8.43, 2.79, 8.7], [9.49, 8.84, 4.7], [1.58, 2.4, 2.59], [4.86, 8.94, 1.31], [1.59, 7.43, 0.85], [1.08, 9.3, 9.18], [10.25, 2.45, 0.9], [7.25, 5.88, 6.33], [6.65, 9.21, 3.1], [5.38, 1.31, 6.5], [7.56, 0.71, 7.53], [3.32, 4.97, 1.41], [2.26, 2.14, 0.01], [10.85, 7.75, 7.38], [4.05, 0.25, 0.99], [5.4, 6.88, 4.67], [5.95, 9.82, 8.83], [2.28, 1.03, 8.49], [9.32, 7.48, 1.59], [5.76, 0.96, 3.73], [8.19, 3.1, 5.97], [6.17, 4.58, 8.29], [7.69, 2.92, 0.24], [1.17, 10.75, 1.23], [10.23, 1.46, 6.78], [0.05, 7.09, 9.84], [7.21, 8.7, 0.16], [0.79, 5.77, 5.99], [9.24, 3.58, 3.7], [5.82, 1.87, 9.23], [3.49, 5.04, 6.18], [9.89, 9.39, 10.87], [1.22, 9.49, 3.86], [5.78, 3.59, 5.53], [9.8, 10.3, 8.28], [8.63, 6.16, 3.97], [5.85, 6.41, 1.86], [2.96, 2.44, 5.51], [3.4, 9.21, 9.53], [8.4, 0.54, 4.8], [6.32, 6.89, 9.65], [0.28, 4.39, 9.78]], "Ta": [[9.62, 2.05, 5.1], [10.82, 2.87, 2.56], [10.16, 8.57, 8.95], [1.77, 4.08, 5.6], [4.11, 6.74, 6.08], [8.31, 10.13, 0.56], [2.02, 5.95, 2.32], [4.74, 5.42, 9.37], [5.06, 10.73, 2.49], [9.39, 1.08, 8.45], [2.03, 7.73, 10.01], [2.36, 1.03, 1.5]], "Y": [[7.58, 6.41, 0.38], [0.46, 7.9, 5.35], [0.05, 9.02, 1.97]], "Zr": [[2.73, 10.13, 4.85], [6.64, 2.71, 7.45], [0.35, 5.7, 8.04], [9.49, 3.63, 10.39], [1.68, 2.9, 9.34], [5.26, 8.54, 10.28], [7.53, 4.62, 4.7]]}}, "density": {"method": "The volume that VASP's r²SCAN+rVV10 gave after the learned potential's quench.", "known_error": "It was 4% from the measured density (root mean square) in 45 oxide glasses and dense films.", "g_per_cm3": 6.2}, "thermal_conductivity": {"method": "Calculated by the harmonic theory of Allen and Feldman, in r²SCAN+rVV10 without spin, by our plane-wave PAW DFT code. That relaxed the cell's atoms again at its volume, to 0.003 eV/Å, and found its force constants by perturbation theory, at 500 eV and Γ. They were interpolated to 4×4×4 wavevectors, with the long-ranged forces of the Born charges. A mode's diffusivity sums its couplings to the others by the heat flux, and we gave that sum's delta function a Gaussian's standard deviation of 1.1 meV, which is four spacings of the lower half of the modes. The modes have Bose–Einstein statistics, and the structure is frozen at every temperature. Anharmonicity, the long free paths of sound waves, any electrons' heat and a film's interfaces are left out.", "known_error": "It usually reads low, and it failed its check on films. For about 55 bulk oxide glasses at room temperature, it gave a median 0.8 of the measured value, and 0.65 to 1.1 for eight in ten. About a quarter of those were measured as diffusivities, which we multiplied by our own heat capacities. For 19 oxide and nitride films the median was 0.8 too, but that range was 0.5 to 1.6, and it predicted the changes between one laboratory's films no better than assuming none. In–Zn and In–Ga–Zn oxides read 0.45 to 0.75, and no oxide of Hf or Zr could be checked. Other temperatures are nearly unchecked, and the cold values can be much lower still, as Si₃N₄'s was at 100 K.", "at_300_k_w_per_m_k": 0.818, "along_x_y_and_z_at_300_k_w_per_m_k": [0.817, 0.765, 0.872], "by_temperature_w_per_m_k": {"100 K": 0.424, "150 K": 0.577, "200 K": 0.685, "250 K": 0.762, "300 K": 0.818, "400 K": 0.89, "500 K": 0.931, "600 K": 0.957}}, "dielectric_response": {"method": "Perturbation theory in r²SCAN+rVV10 by our DFT code, on a shifted 2×2×2 mesh, with the ions' part from the harmonic modes at Γ. One soft mode can dominate that part in a cell.", "known_error": "These weren't themselves checked against measurements. In 356 oxide cells both constants were a median 2% above those of a method in VASP, whose static constant erred by about 25% against measured oxides. That one was 1.6 to 1.8 times too high for five of nine films with much La or Zr, and only 0.4 to 0.6 of the four highest measured constants, those of Nb₂O₅, SrTa₂O₆, LaLuO₃ and a bismuth borate.", "electronic_dielectric_constant": 4.55, "static_dielectric_constant": 22.7, "mean_born_charges_e": {"Nb": 5.92, "O": -2.53, "Ta": 6.2, "Y": 4.2, "Zr": 5.6}}, "run_times": ["r²SCAN+rVV10 relaxation, perturbation theory with a field and Allen–Feldman sums in our DFT code (102 atoms): 644 s on 16 vCPUs (AMD EPYC)."]}